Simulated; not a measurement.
{"formula": "AgAu5Ga2", "space_group": "Immm", "property": "electric field gradients and quadrupole couplings", "method": {"name": "r²SCAN", "program": "dft", "known_error": "These runs use's own PAW data, which differ from the ground state's."}, "notes": ["The gradients are for atoms at rest. Vzz is the tensor's principal value of largest size. A coupling is the size of eQVzz/h, for the isotope's tabulated quadrupole moment Q (Stone, IAEA, INDC(NDS)-0833, 2021). A site's number counts its element's sites in the structure's order.", "Spin–orbit coupling is left out, which can move the gradients at and beside Au. In our tests it moved some heavy elements' by next to nothing, and Bi's in Bi₂Se₃ by over half."], "caution": "Some of these results are doubtful; see the notes after them.", "structure": {"cell": {"a": 3.082, "b": 8.322, "c": 10.874}, "sites": [["Ag", "2a", 0, 0, 0], ["Au", "2d", 0.5, 0, 0.5], ["Au", "8l", 0, 0.2459, 0.3695], ["Ga", "4j", 0.5, 0, 0.259]], "relaxed_in": "r²SCAN", "starting_structure": "a calculated one from the Alexandria database"}, "values": {"sites": {"Ag": {"Vzz_1e21_V_per_m2": 3.58, "asymmetry": 0.38}, "Au1": {"Vzz_1e21_V_per_m2": -2.67, "asymmetry": 0.02, "Vzz_axis": "along b", "isotope": "197Au", "quadrupole_coupling_size_MHz": 35.3, "highest_NQR_line_MHz": 17.7}, "Au2": {"Vzz_1e21_V_per_m2": -7.06, "asymmetry": 0.04, "Vzz_axis": "at 37° to its shortest bond (to Ga)", "isotope": "197Au", "quadrupole_coupling_size_MHz": 93.4, "highest_NQR_line_MHz": 46.7}, "Ga": {"Vzz_1e21_V_per_m2": 9.25, "asymmetry": 0.2, "isotope": "69Ga", "quadrupole_coupling_size_MHz": 38.2, "highest_NQR_line_MHz": 19.3}}}, "ground_state": {"method": "r²SCAN", "program": "dft", "energy_above_hull_meV_per_atom": 68, "magnetic_order": "none"}, "notes_on_the_results": {"notes": ["At Au1, a coarser mesh of k-points changes the gradient by 12%.", "By Löwdin's projections in the DFT code, Au1's d orbitals hold 9.71 electrons, and dxy + dx²−y² − (dxz + dyz)/2 − dz² is −0.04, with z along the axis of Vzz; Au2's d orbitals hold 9.70 electrons, and dxy + dx²−y² − (dxz + dyz)/2 − dz² is +0.02, with z along the axis of Vzz. These counts move charge from anions to cations, so they compare only between sites with like neighbours, and to about 0.03 electron. A positive imbalance makes Vzz more positive, but uneven p orbitals, which aren't counted, often outweigh it.", "The gradient at Au1 and Au2 is less sure than the known error says. Those of linear gold(I) were 11 to 38% too small, and those of square-planar gold(III) up to 1.9 mm/s off, most of all where the measured one is near zero.", "At Ag and Ga, a coarser mesh of k-points may change the gradient by up to a quarter, or by 0.04 × 10²¹ V/m² where it is small."]}, "run_times": {"this_property": ["r²SCAN single point with electric field gradients (8 atoms, 3,000 k-points): 3.7 min on 4 vCPUs (Intel Xeon).", "r²SCAN single point with electric field gradients on a coarser k-mesh as a check (8 atoms, 1,500 k-points): 25 s on 4 vCPUs (AMD EPYC).", "r²SCAN single point (8 atoms, 648 k-points): 48 s on 4 vCPUs (AMD EPYC).", "Together these used 20 vCPU-minutes."]}}